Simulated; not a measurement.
{"formula": "Sr2AmMoO6", "space_group": "P2_1/c", "property": "magnetic ground state among collinear orders", "method": {"name": "r²SCAN+U (U = 2.7 eV on Mo)", "program": "dft", "known_error": "On oxides and halides with a U in our tests, it told rightly whether a magnet has a net moment or is an antiferromagnet in 158 of 184, missed measured ordered moments by 0.3 μB on average, and gave an order to 10 of 11 that really have none."}, "notes": ["The moments are spins alone, and a site's is that within a sphere whose radius is about 0.4 of its atom's shortest bond. That holds only a third to three quarters of a 4d or 5d ion's spin.", "A label such as O1 counts that element's sites, in the structure's order.", "The values with spin–orbit coupling rest on a further run, with no atom moved and the spins started along c. All the others leave it out.", "Nearly all the compounds of Am from which the hull is built are copies of like elements' compounds, so a missing competing phase is likelier than usual.", "A partly filled 5f shell has several states in r²SCAN, and a calculation can end in one that is up to 0.1 eV per atom above the lowest, with another gap and another ranking of the magnetic orders. In our tests against measurement, r²SCAN bound trivalent americium too weakly, by about 0.8 eV for each Am atom, and tetravalent by 0.4. So it can make americium divalent where it really isn't.", "The moments on americium are the spins alone, without the orbital moment. In trivalent americium, the usual kind, the orbital moment cancels the spin, so americium may really have no moment.", "r²SCAN puts the filled 5f levels of americium too high and the empty ones too low, so the real gap may be much wider than r²SCAN's, as it was by 1.5 to 2 eV in our tests of three dioxides.", "With spin–orbit coupling a gap in r²SCAN+U is usually too narrow, so it needn't be nearer the real one than the gap without."], "caution": "Some of these results are doubtful; see the notes after them.", "values": {"magnetic_order": "ferromagnetic", "kind_of_order_is_decided_in_this_method": true, "net_moment_μB_per_formula_unit": 7.0, "magnetisation_T": 0.57, "site_moments_μB": {"Am": 5.18, "Mo": 0.7, "O1": -0.05}, "with_spin_orbit": {"sizes_of_spin_moments_μB": {"Am": 4.93, "Mo": 0.76}, "net_spin_moment_μB_per_formula_unit": 6.82}, "without_it_on_the_same_k_points": {"sizes_of_spin_moments_μB": {"Am": 5.18, "Mo": 0.7}, "net_spin_moment_μB_per_formula_unit": 7.0}, "list_of_orders": [{"order": "parallel spins", "energy_meV_per_magnetic_atom": 0}, {"order": "spins opposed in none of the Am–Mo pairs at 4.12 Å, 1/4 at 4.18 Å and half of the Am–Am pairs at 5.95 Å", "energy_meV_per_magnetic_atom": 8.5}, {"order": "spins opposed in none of the Am–Mo pairs at 4.12 Å, half at 4.18 Å and all of the Am–Am pairs at 5.95 Å", "energy_meV_per_magnetic_atom": 11.4}, {"order": "Am opposed to Mo (spins opposed in all of the Am–Mo pairs at 4.12 Å, all at 4.18 Å and none of the Am–Am pairs at 5.95 Å) (0.4 μB on Mo)", "energy_meV_per_magnetic_atom": 59}]}, "structure": {"cell": {"a": 5.867, "b": 5.946, "c": 10.086, "beta": 125.21}, "sites": [["Sr", "4e", 0.2644, 0.0398, 0.7499], ["Am", "2a", 0, 0, 0], ["Mo", "2d", 0.5, 0, 0.5], ["O", "4e", 0.1841, 0.0309, 0.2757], ["O", "4e", 0.2726, 0.7023, 0.0455], ["O", "4e", 0.361, 0.2291, 0.0546]], "relaxed_in": "r²SCAN+U (U = 2.7 eV on Mo)", "starting_structure": "a guess, made by putting other elements into another crystal's structure, with its cell estimated from like compounds, by learned potentials and a fit to DFT's volumes"}, "ground_state": {"method": "r²SCAN+U", "program": "dft", "energy_above_hull_meV_per_atom": 34}, "notes_on_the_results": {"notes": ["By their coarse meshes of k-points, the list's energies can be several meV off.", "The pairs that O bridges at over 140° are Am–O–Mo at 4.12 Å (149°) and 4.18 Å (150 to 154°).", "This is the lowest state found from 19 collinear starts. The list's distances and energies, per Am or Mo atom, are from rougher runs with fewer k-points, on the structure relaxed from parallel spins. With the two compared states relaxed and with the full k-points, the best other state of short period (spins opposed in none of the Am–Mo pairs at 4.12 Å, half at 4.18 Å and all of Am–Am at 5.95 Å) lies 9.1 meV per Am or Mo atom higher. An order that turns over less often, as with two layers up and two down, or unevenly, as with one spin in four, lies closer to parallel spins, at +7.2 meV per Am or Mo atom with the full k-points, but isn't counted as the best other state. The list leaves out further states, from +18.0 up.", "The electrons with a U may settle in several states, and this is the lowest that a search found in this cell."]}}